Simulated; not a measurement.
{"formula": "Sc4CuC2", "space_group": "Cmcm", "property": "orbital make-up of the electronic states", "method": {"name": "r²SCAN, with Löwdin's projections of the states", "program": "our DFT code", "known_error": "In our tests on 61 crystals, our DFT code and VASP agreed within 0.05 eV on a centre and 1 point on a share nine times in ten, but another choice of orbitals often changes a share by 10 to 60% of itself, and typically moves a centre by 0.1 eV, or by 0.3 for an early metal's d and 0.7 for a metal's p."}, "notes": ["Our DFT code projects the states on free atoms' orbitals, made orthogonal by Löwdin's method, and our own script averages over energy, so counts and shares are approximate.", "A shell's centre is the mean energy of the middle 80% of its filled states, over all its element's atoms, and its marks are the means around their 10% and 90% points. Its count includes its share of the bonds, so a formally empty shell has one too.", "Energies are from the Fermi level, and states are counted down to −12 eV, or −17 for Sc 3d and C 2p. A shell may have gaps between its marks, so its centre is a mean and needn't be a level. Weight in a distant band can pull a mark far out, and the centre too.", "Densities of states are of both spins, and are converged to about 5%, except beside narrow peaks and in dips. Those at the Fermi level are averaged over about 0.1 eV, so beside a steep edge they take in its tail.", "The rest of the states lies in shells that aren't named, such as most elements' outer s, or in no orbital, as between the atoms. Most metals' empty p shells aren't projected on, so their neighbours' counts and shares take in part of that weight.", "The d shell of Sc is wide enough to take in part of the neighbours' states, so its weight in the filled states and at the Fermi level can be too high.", "The remaining notes are on the crystal's structure and ground state.", "r²SCAN can give a metal moments that are too large, or that the real one lacks, and can choose the wrong order."], "structure": {"cell": {"a": 3.401, "b": 11.108, "c": 11.903}, "sites": [["Sc", "4a", 0, 0, 0], ["Sc", "4c", 0, 0.4336, 0.25], ["Sc", "8f", 0, 0.2627, 0.6034], ["Cu", "4c", 0, 0.1183, 0.25], ["C", "8f", 0, 0.3653, 0.0639]], "relaxed_in": "r²SCAN", "starting_structure": "a calculated one from the Alexandria database"}, "values": {"filled_shells": {"Sc 3d": {"electrons_per_atom": 1.7, "centre_eV": -1.88, "lower_mark_eV": null, "upper_mark_eV": -0.3}, "Cu 3d": {"electrons_per_atom": 9.7, "centre_eV": -3.31, "lower_mark_eV": -3.6, "upper_mark_eV": -2.9}, "C 2p": {"electrons_per_atom": 3.5, "centre_eV": -1.97, "lower_mark_eV": -3.4, "upper_mark_eV": -1.0}}, "states_at_the_fermi_level_per_eV_per_atom": 0.48, "mean_states_per_eV_per_atom_in_ranges_from_the_fermi_level": {"−1.5 to 0 eV": 0.57, "−0.3 to 0 eV": 0.55, "0 to 0.3 eV": 0.44, "0 to 1.5 eV": 0.58}, "shares_at_the_fermi_level_percent": {"Sc 3d": 70, "C 2p": 7, "Cu 3d": 2, "the rest": 21}, "states_at_the_fermi_level_per_eV_per_atom_of_its_element": {"Sc 3d": 0.59, "Cu 3d": 0.063, "C 2p": 0.12}}, "ground_state": {"method": "r²SCAN", "program": "our DFT code", "energy_above_hull_meV_per_atom": 99, "magnetic_order": "antiferromagnetic"}, "notes_on_the_results": {"notes": ["Part of Sc 3d lies far down, among the s bands, which pull its lower mark down to −6.1 eV, so that isn't given as a value.", "Within 1.5 eV of the Fermi level the density of states, per eV and atom and averaged over about 0.1 eV, is highest (1.16) at the lower end of that range. Within 1.5 eV of the Fermi level it is lowest (0.21) at −0.95 eV."]}, "run_times": {"this_property": ["Our DFT code, r²SCAN single point with density of states (28 atoms, 120 k-points, 684-point k-mesh for the density of states, spin-polarised): 8.2 min on 16 vCPUs (Intel Xeon)."]}}